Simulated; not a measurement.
{"formula": "Sc4AuC2Sb", "space_group": "P-6m2", "property": "Mössbauer parameters", "of": {"nucleus": "121Sb"}, "method": {"name": "r²SCAN", "program": "dft", "known_error": "In our tests its isomer shifts missed 16 measured ones by 0.5 mm/s on average, and its quadrupole couplings missed 83 measured ones of various elements, three of them Sb's, by 10% in the median."}, "notes": ["The parameters are for atoms at rest. Velocities are for the γ ray of 37.13 keV. The coupling is eQVzz, for the ground level's tabulated quadrupole moment Q of −543 mb (Stone, IAEA, INDC(NDS)-0833, 2021).", "The hyperfine field rests on the calculated magnetic order, leaves out its orbital and dipolar parts, and isn't given as a value. At Sb in Pd₂MnSb it was 15% too large (Phys. Rev. C 13, OSTI 7362589).", "The isomer shift is against InSb, from the density at the nucleus by a straight line that is fitted to the measured shifts of 16 sites. In our tests that line put InSb itself at +0.47 mm/s, and not at zero. How well it ranks similar crystals hasn't been tested.", "Spin–orbit coupling is left out, which can move the gradients at and beside Au and Sb. In our tests it moved some heavy elements' by next to nothing, and Bi's in Bi₂Se₃ by over half.", "The gradients are those of the magnetic state, whose order, uneven filling of the orbitals or slight distortion can give a site a gradient or an asymmetry that the structure's symmetry forbids.", "The remaining notes are on the crystal's structure and ground state.", "r²SCAN can give a metal moments that are too large, or that the real one lacks, and can choose the wrong order."], "caution": "The crystal's structure or ground state is in some doubt; see the notes after the results.", "values": {"sites": {"Sb": {"isomer_shift_mm_per_s": -0.71, "quadrupole_coupling_mm_per_s": 15.34, "Vzz_1e21_V_per_m2": -35.0, "asymmetry": 0, "Vzz_axis": "along c", "contact_hyperfine_field_T": null}}}, "structure": {"cell": {"a": 3.409, "c": 13.816}, "sites": [["Sc", "2g", 0, 0, 0.3276], ["Sc", "2h", "1/3", "2/3", 0.1537], ["Au", "1a", 0, 0, 0], ["C", "2i", "2/3", "1/3", 0.2428], ["Sb", "1d", "1/3", "2/3", 0.5]], "relaxed_in": "r²SCAN", "starting_structure": "a calculated one from the Open Quantum Materials Database"}, "ground_state": {"method": "r²SCAN", "program": "dft", "energy_above_hull_meV_per_atom": 34, "magnetic_order": "ferromagnetic", "kind_of_order_is_decided_in_this_method": false}, "notes_on_the_results": {"notes": ["At Sb the calculation gives a contact hyperfine field of +0.4 T, counted as positive along the crystal's net spin moment.", "By Löwdin's projections, Sb's valence shell holds 1.69 s and 3.68 p electrons, of which the p orbital along the axis of Vzz holds 1.47 electrons, and the two across it 1.10 each on average. These counts move charge from anions to cations, so they compare only between sites with like neighbours, and to about 0.03 electron. In our tests such counts followed large changes of a gradient, but not always those of about 10%. In a few test crystals an s electron was worth about −19 mm/s of shift, and a p electron +1.", "The remaining notes are on the crystal's structure and ground state.", "The magnetic order is undecided, since a rougher run with opposed spins, which are slight within the atomic spheres, ended near or below parallel spins and wasn't followed up."]}, "run_times": {"this_property": ["r²SCAN single point with electric field gradients, 2 runs (8 atoms, spin-polarised): 37 s (1,805 k-points) and 65 s (3,456 k-points) on 16 vCPUs (AMD EPYC).", "r²SCAN single point (8 atoms, 900 k-points, spin-polarised): 87 s on 4 vCPUs (AMD EPYC).", "Together these used 33 vCPU-minutes."]}}